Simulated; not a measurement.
{"formula": "Sr4Ca3Sn3N2", "space_group": "Cmmm", "property": "surface energy and work function", "of": {"face": "(0 1 0)", "terminations": ["N, with SrCa at 0.15 Å beneath it as cut", "Sr, with Sn at 0.35 Å beneath it as cut"]}, "method": {"name": "r²SCAN on a slab", "program": "dft", "known_error": "In our r²SCAN tests, work functions were 0.2 eV too low on average and up to 0.7 (37 faces of 16 crystals), and five elements' mean surface energies within 21% of measurement; compounds' are untested."}, "notes": ["The surface stress is rough: in our test on one face of a metal, it went from 0.8 to 1.9 N/m with the mesh and the thickness.", "The slab's two sides differ, so its energy and stress are their means, and any pair of numbers is in the order of the terminations.", "The slab is bare and stoichiometric. A learned potential (PET-OMat) chose its cut and starting positions, from which r²SCAN relaxed it, with its middle held. A reconstruction may have been missed, and no other thickness was tried.", "The values leave out spin–orbit coupling."], "caution": "The crystal's structure or ground state is in some doubt; see the notes after the results.", "values": {"mean_surface_energy_J_per_m2": 0.63, "work_function_eV": [2.34, 2.12], "mean_tensile_surface_stress_averaged_over_directions_N_per_m": 1.0, "outer_atoms_move_out_from_slab_middle_A": [{"N": -0.14}, {"Sr": 0.08}]}, "structure": {"cell": {"a": 4.881, "b": 25.089, "c": 5.271}, "sites": [["Sr", "4i", 0, 0.1963, 0], ["Sr", "4j", 0, 0.0945, 0.5], ["Ca", "2a", 0, 0, 0], ["Ca", "4i", 0, 0.4079, 0], ["Sn", "2c", 0.5, 0, 0.5], ["Sn", "4j", 0, 0.2897, 0.5], ["N", "4i", 0, 0.0993, 0]], "relaxed_in": "r²SCAN", "starting_structure": "a calculated one from the Open Quantum Materials Database", "slab": {"atoms": 12, "thickness_A": 12.5, "surface_cell": {"a": 4.88, "b": 5.27, "gamma": 90.0}}}, "ground_state": {"method": "r²SCAN", "program": "dft", "energy_above_hull_meV_per_atom": 2, "magnetic_order": "none"}, "notes_on_the_results": {"notes": ["The cut breaks 7.8 Sr–Sn (3.80 Å) and 3.9 Sr–N (2.43 Å) bonds per nm², besides 7.8 Ca–Sn (3.97 Å) contacts, for the two new faces together.", "Another cut of this face gives 0.74 J/m².", "The remaining notes are on the crystal's structure and ground state.", "The ground state's bands, in r²SCAN, touch or overlap only slightly, and that functional can close a real gap."]}, "run_times": {"this_property": ["The learned potential PET-OMat, first guess at the structure, which DFT may not use (12 atoms): 9 s on 4 vCPUs (Intel Xeon).", "The learned potential PET-OMat, screening and relaxations of candidate slabs, 3 runs (at most 112 atoms): from 26 s (1 face) to 5.2 min (15 faces) on 16 vCPUs, summing to 6.8 min.", "r²SCAN relaxation in a fixed cell, 5 runs (cell with vacuum): from 15 s (12 atoms, 56 k-points, 5 steps) to 2.6 min (72 atoms, 12 k-points, 6 steps) on 16 vCPUs, summing to 6.5 min.", "r²SCAN single point, 9 runs: from 14 s (12 atoms, 132 k-points, cell with vacuum) to 3.0 min (72 atoms, 24 k-points, cell with vacuum) on 16 vCPUs, summing to 9.0 min.", "Together these used 6.0 vCPU-hours.", "These runs were for 5 cuts of its faces together."]}}